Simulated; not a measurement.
{"series": "Wet etching by H₂SO₅, as an oxidant, with 3 further water molecules: Ge(GeH₃)–GeH₃, with H or OH on the centre", "what_changes": "the number of OH groups on the centre", "about": "These values are gathered from the members' own records, and the series may have further members that aren't given here. A pair of members is compared in the methods that have both. The methods disagree on it if two put it in opposite orders, each by more than any stated margin, and it's otherwise too close to tell if one is within that margin. Signs are counted likewise. A percentage is null where the mean size is within the margin. Agreement between methods doesn't show that they're right.", "quantities": [{"quantity": "the free-energy barrier at 25 °C, in kJ/mol, as the largest rise from the separate reactants, their complex or an intermediate", "methods_and_checks": ["Each cluster is a free molecule, whose name gives the bond that breaks after a dash, or as atoms 1 and 2 of its SMILES, and one step's rate isn't a film's etch rate. The functionals' values are def2-TZVPD single points by PySCF 2.15.1, in SMD water unless another continuum is named, on B3LYP-D4's structures, which a learned potential proposed, and with B3LYP-D4's vibrations. Any CCSD(T) is Psi4 1.11's DLPNO, with MP2's correction to the basis limit and ωB97M-V's solvation. The separate reactants are the cluster alone, and the etchant with its waters, each at 1 mol/L but for water, which is pure. Every method's barrier is along the path whose top is the lowest found by ωB97M-V, though it may start from a minimum beside that path, and every method's highest free energy is on that same path, which needn't be the lowest by the other methods. These calculations missed their check against measurements. ωB97M-V's barriers are 13 kJ/mol (17%) off on average for molecules in water, and order 49 of 53 clearly different pairs rightly, but its differences are about as far off as the measured ones are large. Against films' etch rates it's 27 kJ/mol (30%) off for Si, Ge and their compounds, and 44 (54%) too low for metals' oxides. It orders only 24 of 35 clear pairs of films rightly, and wrongly makes nitride faster than silica in dilute HF, and Ge slower than Si in H₂O₂.", "In our oxidations by peroxides, ωB97M-V is on average 14 kJ/mol (about 12% of the barrier) above CCSD(T) at 100 highest saddles whose O–O is over 1.7 Å, by up to 49, but on average level with it at 292 shorter ones. So a barrier with a long O–O is probably too high, and its choice between two mechanisms with unlike O–O lengths is unreliable.", "The products' complex is the lowest oxidised form that was found, which may lie further steps beyond the last saddle.", "The etchant's parts start together, and the cost of bringing them together from a dilute bath is left out."], "members": [{"member": "GeH₂(GeH₃)–GeH₃", "note": "Oxidation in one step. Its zero leaves out the coming together of HSO₅⁻ and H₃O⁺ from a dilute bath, whose free energy is +20 kJ/mol by ωB97M-V at 1 mol/L, from three waters round each. Its record lists a doubt.", "ωB97M-V": 146.9, "PBE0-D3(BJ)": 118.2, "r²SCAN-D4": 85.5, "LC-ωPBE-D3(BJ)": 168.1, "ωB97M-V in C-PCM": 163.7}, {"member": "GeH(GeH₃)(OH)–GeH₃", "note": "Oxidation in several steps. Its zero leaves out the coming together of HSO₅⁻ and H₃O⁺ from a dilute bath, whose free energy is +20 kJ/mol by ωB97M-V at 1 mol/L, from three waters round each. Its record lists a doubt.", "ωB97M-V": 104.0, "PBE0-D3(BJ)": 88.9, "r²SCAN-D4": 58.0, "LC-ωPBE-D3(BJ)": 124.7, "ωB97M-V in C-PCM": 116.2}, {"member": "Ge(GeH₃)(OH)₂–GeH₃", "note": "Oxidation in several steps. Its zero leaves out the coming together of HSO₅⁻ and H₃O⁺ from a dilute bath, whose free energy is +20 kJ/mol by ωB97M-V at 1 mol/L, from three waters round each.", "ωB97M-V": 103.5, "PBE0-D3(BJ)": 88.4, "r²SCAN-D4": 59.5, "LC-ωPBE-D3(BJ)": 125.5, "ωB97M-V in C-PCM": 108.2}], "agreement": {"margin": 4.0, "all methods": {"on_each_member's_sign": {"agree": 3, "disagree": 0}, "on_each_pair's_order": {"agree": 2, "disagree": 0, "too_close_to_tell": 1}}, "PBE0-D3(BJ) against ωB97M-V": {"on_each_member's_sign": {"agree": 3, "disagree": 0}, "on_each_pair's_order": {"agree": 2, "disagree": 0, "too_close_to_tell": 1}, "mean_difference": -19.6, "mean_absolute_difference_as_percent_of_the_mean_size": 16.6, "mean_absolute_difference_in_changes_between_members_as_percent_of_their_mean_size": 31.3}, "r²SCAN-D4 against ωB97M-V": {"on_each_member's_sign": {"agree": 3, "disagree": 0}, "on_each_pair's_order": {"agree": 2, "disagree": 0, "too_close_to_tell": 1}, "mean_difference": -50.5, "mean_absolute_difference_as_percent_of_the_mean_size": 42.7, "mean_absolute_difference_in_changes_between_members_as_percent_of_their_mean_size": 40.1}, "LC-ωPBE-D3(BJ) against ωB97M-V": {"on_each_member's_sign": {"agree": 3, "disagree": 0}, "on_each_pair's_order": {"agree": 2, "disagree": 0, "too_close_to_tell": 1}, "mean_difference": 21.3, "mean_absolute_difference_as_percent_of_the_mean_size": 18.0, "mean_absolute_difference_in_changes_between_members_as_percent_of_their_mean_size": 3.0}, "ωB97M-V in C-PCM against ωB97M-V": {"on_each_member's_sign": {"agree": 3, "disagree": 0}, "on_each_pair's_order": {"agree": 2, "disagree": 0, "too_close_to_tell": 1}, "mean_difference": 11.2, "mean_absolute_difference_as_percent_of_the_mean_size": 9.5, "mean_absolute_difference_in_changes_between_members_as_percent_of_their_mean_size": 27.9}}}, {"quantity": "the path's highest free energy above the separate reactants at 25 °C, in kJ/mol", "methods_and_checks": ["Each cluster is a free molecule, whose name gives the bond that breaks after a dash, or as atoms 1 and 2 of its SMILES, and one step's rate isn't a film's etch rate. The functionals' values are def2-TZVPD single points by PySCF 2.15.1, in SMD water unless another continuum is named, on B3LYP-D4's structures, which a learned potential proposed, and with B3LYP-D4's vibrations. Any CCSD(T) is Psi4 1.11's DLPNO, with MP2's correction to the basis limit and ωB97M-V's solvation. The separate reactants are the cluster alone, and the etchant with its waters, each at 1 mol/L but for water, which is pure. Every method's barrier is along the path whose top is the lowest found by ωB97M-V, though it may start from a minimum beside that path, and every method's highest free energy is on that same path, which needn't be the lowest by the other methods. These calculations missed their check against measurements. ωB97M-V's barriers are 13 kJ/mol (17%) off on average for molecules in water, and order 49 of 53 clearly different pairs rightly, but its differences are about as far off as the measured ones are large. Against films' etch rates it's 27 kJ/mol (30%) off for Si, Ge and their compounds, and 44 (54%) too low for metals' oxides. It orders only 24 of 35 clear pairs of films rightly, and wrongly makes nitride faster than silica in dilute HF, and Ge slower than Si in H₂O₂.", "In our oxidations by peroxides, ωB97M-V is on average 14 kJ/mol (about 12% of the barrier) above CCSD(T) at 100 highest saddles whose O–O is over 1.7 Å, by up to 49, but on average level with it at 292 shorter ones. So a barrier with a long O–O is probably too high, and its choice between two mechanisms with unlike O–O lengths is unreliable.", "The products' complex is the lowest oxidised form that was found, which may lie further steps beyond the last saddle.", "The etchant's parts start together, and the cost of bringing them together from a dilute bath is left out."], "members": [{"member": "GeH₂(GeH₃)–GeH₃", "ωB97M-V": 146.9, "PBE0-D3(BJ)": 118.2, "r²SCAN-D4": 85.5, "LC-ωPBE-D3(BJ)": 168.1, "ωB97M-V in C-PCM": 163.7}, {"member": "GeH(GeH₃)(OH)–GeH₃", "ωB97M-V": 104.0, "PBE0-D3(BJ)": 88.9, "r²SCAN-D4": 58.0, "LC-ωPBE-D3(BJ)": 124.7, "ωB97M-V in C-PCM": 116.2}, {"member": "Ge(GeH₃)(OH)₂–GeH₃", "ωB97M-V": 102.2, "PBE0-D3(BJ)": 83.3, "r²SCAN-D4": 57.2, "LC-ωPBE-D3(BJ)": 123.9, "ωB97M-V in C-PCM": 108.2}], "agreement": {"margin": 4.0, "all methods": {"on_each_member's_sign": {"agree": 3, "disagree": 0}, "on_each_pair's_order": {"agree": 2, "disagree": 0, "too_close_to_tell": 1}}, "PBE0-D3(BJ) against ωB97M-V": {"on_each_member's_sign": {"agree": 3, "disagree": 0}, "on_each_pair's_order": {"agree": 2, "disagree": 0, "too_close_to_tell": 1}, "mean_difference": -20.9, "mean_absolute_difference_as_percent_of_the_mean_size": 17.8, "mean_absolute_difference_in_changes_between_members_as_percent_of_their_mean_size": 30.4}, "r²SCAN-D4 against ωB97M-V": {"on_each_member's_sign": {"agree": 3, "disagree": 0}, "on_each_pair's_order": {"agree": 2, "disagree": 0, "too_close_to_tell": 1}, "mean_difference": -50.8, "mean_absolute_difference_as_percent_of_the_mean_size": 43.2, "mean_absolute_difference_in_changes_between_members_as_percent_of_their_mean_size": 36.7}, "LC-ωPBE-D3(BJ) against ωB97M-V": {"on_each_member's_sign": {"agree": 3, "disagree": 0}, "on_each_pair's_order": {"agree": 2, "disagree": 0, "too_close_to_tell": 1}, "mean_difference": 21.2, "mean_absolute_difference_as_percent_of_the_mean_size": 18.0, "mean_absolute_difference_in_changes_between_members_as_percent_of_their_mean_size": 2.2}, "ωB97M-V in C-PCM against ωB97M-V": {"on_each_member's_sign": {"agree": 3, "disagree": 0}, "on_each_pair's_order": {"agree": 2, "disagree": 0, "too_close_to_tell": 1}, "mean_difference": 11.7, "mean_absolute_difference_as_percent_of_the_mean_size": 9.9, "mean_absolute_difference_in_changes_between_members_as_percent_of_their_mean_size": 24.2}}}, {"quantity": "the free energy of the whole reaction with the neutral reagent, between separate molecules with no explicit water at 25 °C, in kJ/mol", "methods_and_checks": ["Each cluster is a free molecule, whose name gives the bond that breaks after a dash, or as atoms 1 and 2 of its SMILES, and one step's rate isn't a film's etch rate. The functionals' values are def2-TZVPD single points by PySCF 2.15.1, in SMD water unless another continuum is named, on B3LYP-D4's structures, which a learned potential proposed, and with B3LYP-D4's vibrations. Any CCSD(T) is Psi4 1.11's DLPNO, with MP2's correction to the basis limit and ωB97M-V's solvation. The separate reactants are the cluster alone, and the etchant with its waters, each at 1 mol/L but for water, which is pure.", "Against eight measured equilibria, ωB97M-V's net reactions are 28 kJ/mol (109%) too favourable for the four in which HF replaces a borate's OH, and 6 (47%) off on average for the rest."], "members": [{"member": "GeH₂(GeH₃)–GeH₃", "ωB97M-V": -363.7, "PBE0-D3(BJ)": -347.2, "r²SCAN-D4": -349.1, "LC-ωPBE-D3(BJ)": -365.4, "CCSD(T)": -367.3, "ωB97M-V in C-PCM": -356.2}, {"member": "GeH(GeH₃)(OH)–GeH₃", "ωB97M-V": -389.9, "PBE0-D3(BJ)": -372.7, "r²SCAN-D4": -375.3, "LC-ωPBE-D3(BJ)": -392.0, "CCSD(T)": -393.5, "ωB97M-V in C-PCM": -383.4}, {"member": "Ge(GeH₃)(OH)₂–GeH₃", "ωB97M-V": -400.3, "PBE0-D3(BJ)": -384.2, "r²SCAN-D4": -387.8, "LC-ωPBE-D3(BJ)": -402.7, "CCSD(T)": -405.6, "ωB97M-V in C-PCM": -395.3}], "agreement": {"margin": 4.0, "all methods": {"on_each_member's_sign": {"agree": 3, "disagree": 0}, "on_each_pair's_order": {"agree": 3, "disagree": 0}}, "PBE0-D3(BJ) against ωB97M-V": {"on_each_member's_sign": {"agree": 3, "disagree": 0}, "on_each_pair's_order": {"agree": 3, "disagree": 0}, "mean_difference": 16.6, "mean_absolute_difference_as_percent_of_the_mean_size": 4.3, "mean_absolute_difference_in_changes_between_members_as_percent_of_their_mean_size": 3.0}, "r²SCAN-D4 against ωB97M-V": {"on_each_member's_sign": {"agree": 3, "disagree": 0}, "on_each_pair's_order": {"agree": 3, "disagree": 0}, "mean_difference": 13.9, "mean_absolute_difference_as_percent_of_the_mean_size": 3.6, "mean_absolute_difference_in_changes_between_members_as_percent_of_their_mean_size": 5.7}, "LC-ωPBE-D3(BJ) against ωB97M-V": {"on_each_member's_sign": {"agree": 3, "disagree": 0}, "on_each_pair's_order": {"agree": 3, "disagree": 0}, "mean_difference": -2.07, "mean_absolute_difference_as_percent_of_the_mean_size": 0.5, "mean_absolute_difference_in_changes_between_members_as_percent_of_their_mean_size": 1.9}, "CCSD(T) against ωB97M-V": {"on_each_member's_sign": {"agree": 3, "disagree": 0}, "on_each_pair's_order": {"agree": 3, "disagree": 0}, "mean_difference": -4.17, "mean_absolute_difference_as_percent_of_the_mean_size": 1.1, "mean_absolute_difference_in_changes_between_members_as_percent_of_their_mean_size": 4.6}, "ωB97M-V in C-PCM against ωB97M-V": {"on_each_member's_sign": {"agree": 3, "disagree": 0}, "on_each_pair's_order": {"agree": 3, "disagree": 0}, "mean_difference": 6.33, "mean_absolute_difference_as_percent_of_the_mean_size": 1.6, "mean_absolute_difference_in_changes_between_members_as_percent_of_their_mean_size": 6.8}}}]}